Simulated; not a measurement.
{"formula": "RbNaWS4", "space_group": "P2_1/m", "property": "Bader charges", "method": {"name": "r²SCAN+rVV10, with Bader's analysis of the density", "program": "our DFT code", "known_error": "In our tests on over 100 crystals, our DFT code's and VASP's mean charges of an element differed by 0.01 e in the median, and by about 0.3 e at most, in perchlorates, where our DFT code's match a calculation with all the electrons."}, "notes": ["Sites are numbered by element in the order of the structure's list, and are given only where an element's atoms differ by 0.05 e or more.", "A Bader charge is not an oxidation state: in a salt it's usually smaller, and in an alloy it also counts how the atoms share the space.", "Our own script averages the atoms' charges, and gives any maximum of the density on a bond between two like atoms of a non-metal or metalloid to those atoms.", "The values leave out spin–orbit coupling.", "The remaining notes are on the crystal's structure and ground state.", "The gap in r²SCAN+rVV10 is typically 20 to 30% too narrow, by our tests."], "values": {"mean_charges_e": {"Rb": 0.85, "Na": 0.88, "W": 1.81, "S": -0.89}, "charges_of_unlike_sites_e": {"S1": -0.86, "S2": -0.92, "S3": -0.88}, "mean_basin_volumes_Å3": {"Rb": 28.1, "Na": 9.8, "W": 14.9, "S": 34.9}}, "structure": {"cell": {"a": 6.552, "b": 6.9, "c": 8.977, "beta": 108.45}, "sites": [["Rb", "2e", 0.2189, 0.25, 0.4275], ["Na", "2e", 0.2714, 0.25, 0.9551], ["W", "2e", 0.7042, 0.25, 0.8165], ["S", "2e", 0.9006, 0.25, 0.0629], ["S", "2e", 0.9033, 0.25, 0.6592], ["S", "4f", 0.5089, 0.4964, 0.23]], "relaxed_in": "r²SCAN+rVV10", "starting_structure": "a calculated one from the Alexandria database"}, "ground_state": {"method": "r²SCAN+rVV10", "program": "our DFT code", "energy_above_hull_meV_per_atom": 3, "magnetic_order": "none"}, "run_times": {"this_property": ["Our DFT code, r²SCAN+rVV10 single point with Bader charges (14 atoms, 96 k-points): 7 s on 16 vCPUs (AMD EPYC)."]}}